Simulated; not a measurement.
{"formula": "Cs2SiH4F2", "space_group": "C2/m", "property": "band gap", "method": {"name": "HSE06, without phonons or spin–orbit coupling, but for the values that name the coupling", "program": "dft"}, "notes": ["HSE06's band edges were sought on its k-mesh, at points where the ground state's bands lie at or near their edges, and where its own levels pointed to a narrower gap. So a place that symmetry doesn't fix is usually taken from those bands, and is only rough.", "Coordinates of k are in the reciprocal axes of the conventional cell."], "values": {"band_gap_eV": 4.45, "gap_type": "indirect", "valence_top_at": "zone-boundary point k = (1, 0, 0)", "conduction_bottom_at": "near k = (0.49, 0, 0.06)", "least_direct_gap_eV": 4.49, "least_direct_gap_at": "near k = (0.6, 0, 0.06)", "band_gap_with_spin_orbit_eV": 4.45}, "structure": {"cell": {"a": 10.121, "b": 6.006, "c": 4.958, "beta": 92.89}, "sites": [["Cs", "4i", 0.3292, 0, 0.7232], ["Si", "2a", 0, 0, 0], ["H", "8j", 0.0595, 0.1863, 0.8172], ["F", "4i", 0.1498, 0, 0.2047]], "relaxed_in": "r²SCAN", "starting_structure": "a calculated one from the Alexandria database"}, "ground_state": {"method": "r²SCAN", "program": "dft", "energy_above_hull_meV_per_atom": 37, "band_gap_eV": 3.89, "magnetic_order": "none"}, "notes_on_the_results": {"notes": ["Spin–orbit coupling doesn't change the gap in r²SCAN on this structure, and so is taken not to change HSE06's."], "on_the_method": {"known_error": "In our tests on ten ionic halides to which it gave 4 to 6 eV, HSE06 was 1.1 to 2.6 eV narrower than the measured band gap."}}, "run_times": {"this_property": ["HSE06 single point with band energies (9 atoms, 36 k-points, bands at 6 k-points): 5 s on 16 vCPUs (Intel Xeon).", "r²SCAN+SOC single point with band energies (9 atoms, 72 k-points, with a search for the band edges over many further k-points): 7 s on 16 vCPUs (Intel Xeon).", "Together these used 3.2 vCPU-minutes.", "Of these, the runs added for a study of the band edges with spin–orbit coupling (methods run: r²SCAN+SOC) used 1.9 vCPU-minutes.", "A calculation may also rest on runs that weren't added for it."]}}